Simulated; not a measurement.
{"formula": "Ca3Sn2O7", "space_group": "Cmc2_1", "property": "relaxed structure and formation energy", "method": {"name": "r²SCAN", "program": "dft", "known_error": "On oxides and halides in our tests, it missed measured formation enthalpies by 0.07 eV per atom and volumes by 1% on average. Its competing phases and elements may have used any of our builds. Put on one zero, their energies agreed within 0.13 meV per atom in nine of ten, but about one magnetic run in fifty ended in another state."}, "notes": ["A learned potential took the relaxation's first steps, and DFT finished it. No distortion of lower symmetry was looked for, except any that an order of spins or orbitals brings, so the crystal may be unstable against one.", "The values with spin–orbit coupling rest on a further run, with no atom moved. All the others leave it out.", "The hull is built from a list of measured and predicted phases of these elements, in the same method. Most of those were relaxed by a learned potential and then loosely by DFT, which in a few left the potential's cell as it was.", "A label such as Ca1 counts that element's sites, in the structure's order.", "The formation energy is relative to fcc Ca, grey Sn and O₂ molecules.", "The relaxed crystal is itself among the listed phases, one from the Materials Project.", "The gap in r²SCAN is typically 20 to 30% too narrow, by our tests."], "caution": "Some of these results are doubtful; see the notes after them.", "structure": {"cell": {"a": 19.661, "b": 5.561, "c": 5.72}, "sites": [["Ca", "4a", 0, 0.2362, 0], ["Ca", "8b", 0.1916, 0.2416, 0.1119], ["Sn", "8b", 0.1003, 0.2512, 0.555], ["O", "4a", 0, 0.3542, 0.5934], ["O", "8b", 0.0783, 0.0521, 0.255], ["O", "8b", 0.1212, 0.4483, 0.8524], ["O", "8b", 0.2003, 0.16, 0.5185]], "relaxed_in": "r²SCAN", "before_relaxation": {"source": "a calculated one from the Materials Project", "space_group": "Cmc2_1", "cell": {"a": 19.928, "b": 5.648, "c": 5.785}, "sites": [["Ca", "4a", 0, 0.2405, 0], ["Ca", "8b", 0.1916, 0.2355, 0.1066], ["Sn", "8b", 0.1004, 0.2517, 0.5522], ["O", "4a", 0, 0.3521, 0.5939], ["O", "8b", 0.0791, 0.057, 0.2472], ["O", "8b", 0.1204, 0.4429, 0.855], ["O", "8b", 0.2007, 0.1636, 0.5132]]}}, "values": {"formation_energy_eV_per_atom": -2.61, "energy_above_hull_meV_per_atom": 25, "cohesive_energy_eV_per_atom": 5.33, "band_gap_eV": 3.5, "gap_is_direct": false, "least_direct_gap_eV": 3.52, "density_g_per_cm3": 4.99, "volume_Å3_per_atom": 13.03, "magnetic_order": "none", "formation_energy_with_spin_orbit_eV_per_atom": -2.606, "band_gap_with_spin_orbit_eV": 3.5, "least_direct_gap_with_spin_orbit_eV": 3.52, "dimensions_of_bonding": 3, "is_polar": true, "nearest_neighbours_Å": {"Sn–O": 2.04, "Ca–O": 2.26}, "neighbours": {"Ca1": "8 O at 2.34 to 2.79 Å [1 more O at 3.33 Å]", "Ca2": "6 O at 2.26 to 2.60 Å", "Sn": "6 O at 2.04 to 2.09 Å [SnO₆ octahedron]", "O1": "2 Sn at 2.07 Å (145° apart) and 2 Ca at 2.34 and 2.42 Å", "O2 and O3": "2 Sn at 2.06 to 2.09 Å (147 to 148° apart) and 3 Ca at 2.33 to 2.79 Å", "O4": "1 Sn at 2.04 Å and 3 Ca (1 at 2.26, 1 at 2.30 and 1 at 2.38 Å)"}, "shortest_distances_of_other_pairs_Å": {"Ca–Sn": 3.11, "Ca–Ca": 3.61, "Sn–Sn": 3.94}, "lowest_mixture_of_other_formulas": [{"formula": "Ca2SnO4", "space_group": "Pbam", "share_of_atoms": 0.583, "formation_energy_eV_per_atom": -2.732, "structure_is_from": "the Materials Project"}, {"formula": "CaSnO3", "space_group": "Pnma", "share_of_atoms": 0.417, "formation_energy_eV_per_atom": -2.5, "structure_is_from": "the Materials Project"}], "energy_above_that_mixture_meV_per_atom": 25}, "notes_on_the_results": {"notes": ["Through its 8 O, Ca1 shares faces with 2 Sn, edges with 4 Ca and 4 Sn, and corners with 6 Ca and 2 Sn. Through its 6 O, Ca2 shares a face with 1 Sn, edges with 1 Ca and 2 Sn, and corners with 10 Ca (Ca–O–Ca 104 to 157°) and 2 Sn. Through its 6 O, Sn shares faces with 2 Ca, edges with 4 Ca, and corners with 3 Ca and 5 Sn (Sn–O–Sn 145 to 148°).", "Learned potentials relaxed some other structures of this formula and put them higher, and DFT didn't calculate them, so one may still be lower. The nearest is in space group Cmcm, and is estimated to lie about 30 meV per atom higher.", "No moments survive from a start with parallel spins.", "The band gap is indirect, from a point near k = (0.07, 0.41, 0.43) to Γ. The least direct gap lies at Γ. Here k is in the reciprocal axes of the conventional cell."]}, "run_times": {"relaxation_and_ground_state": ["The learned potential PET-MAD, first guess at the structure, which DFT may not use (24 atoms): 12 s on 4 vCPUs (Intel Xeon).", "r²SCAN single point, 3 runs (24 atoms): from 13 s (20 k-points) to 62 s (160 k-points) on 4 vCPUs, summing to 2.0 min.", "r²SCAN relaxation (24 atoms, 36 k-points, 4 steps): 27 s on 4 vCPUs (Intel Xeon 6975P-C).", "r²SCAN single point with band energies, 2 runs (24 atoms, 36 k-points): 14 s (bands at 46 k-points) and 18 s (bands at 28 k-points) on 16 vCPUs (AMD EPYC).", "r²SCAN single point with band energies (24 atoms, 36 k-points, bands at 17 k-points): 33 s on 4 vCPUs (AMD EPYC).", "r²SCAN+SOC single point with band energies (24 atoms, 20 k-points, bands at 11 k-points): 32 s on 16 vCPUs (AMD EPYC).", "Together these used 30 vCPU-minutes."]}}